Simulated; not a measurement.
{"conductor": "Ru (hcp)", "space_group": "P6_3/mmc (194)", "shape": "a free-standing (0001) film", "atoms_in_the_bare_cut's_repeat": "Ru8", "cover_on_the_upper_face": "N", "nominal_thickness_nm_at_r²SCAN's_lattice": 1.71, "series": ["The (0001) films of Ru (hcp), with N on the upper face", "Covers on the 1.71 nm (0001) film of Ru (hcp)"], "about": "The ballistic conductance counts the channels that are open along the current, with the atoms at rest. It's the most that this perfect periodic structure could pass, with ideal contacts, and isn't a resistivity: a real line conducts far less once it's longer than a mean free path, and roughness can scatter its surface's states most.", "method": "Plane-wave PAW DFT in VASP, in r²SCAN, PBEsol and RPBE, at 450 eV, with the datasets N and Ru_pv, about 13 Å of vacuum and no dipole correction. The structure is r²SCAN's, and in PBEsol and RPBE it's scaled evenly to that method's own bulk volume, without being relaxed again. The self-consistent run, which gives the work function, has a Gaussian smearing of 0.06 eV, and k-points that span 60 Å or more. In its fixed potential we took the bands and their slopes at 170 k-points in r²SCAN. Our own script then continued each level linearly across its cell of that mesh, found the chemical potential at 300 K, and averaged the number of open channels over the electrons' energies. The bulk's values are calculated likewise, along the same direction. The nominal thickness is that of a layer that holds the conductor's atoms at the bulk's mean volume for an atom. The adsorption energy is over the bare film and half of a molecule of N2, at 0 K and with no zero-point energy, so a negative one binds. 1 fΩ m² is 10⁻¹⁵ Ω m², and one quantum is 77.5 µS.", "structure_found_by": "It's a flat cut through the crystal. It keeps r²SCAN's bulk lattice along its plane, in the shortest repeat. PBEsol relaxed all its atoms, both as cut and from a shaken start with no symmetry. The shaken one ended no lower, to within 5 meV, so r²SCAN then relaxed the other. Longer repeats and other packings weren't searched, so it needn't be the lowest form, and a real film might reconstruct or break up. One N atom in each 2 of those repeats was then set on the upper face at 6 places in turn, and the whole film was shaken and relaxed in PBEsol. Those ended up to 0.43 eV apart, and r²SCAN relaxed the lowest, in any symmetry that it nearly had and that cost it no energy. Other coverages, other orders and starts beneath the face weren't tried. The cover has one atom in every 2 repeats of the bare film, or 7.9 per nm². It's perfectly ordered, so it changes the bands but scatters nothing. Its atoms lie 2.7 Å apart, in rows that are 4.7 Å apart and run at 60° to [11-20] and 30° to [1-100]. r²SCAN's relaxation has 0.1 eV of smearing, and k-points that span 40 Å or more. With those it also tried a start with parallel moments and one with mixed signs. No moment of 0.1 μB stayed that lowers the cell by 3 meV, so the final runs start with no spin.", "tests": "Our sums gave free electrons' exact conductance within 1% in one, two and three dimensions, but they can miscount at a node or a small gap, usually upwards, unless the mesh there is very fine. Several metals' bulk conductances are within about 1% of those that a second code, our DFT code, gave by another method, and CoSi's and CuAl2's within 3%. A finer mesh moved most tested bulks' by at most about 1%. In seven films, of Cu, Ru, Mo, NiAl, MoP, CoSi and NbAs, a cutoff of 600 eV, 5 Å more vacuum, denser k-points or a finer mesh for the bands moved r²SCAN's conductance by at most 1.1%, its excess energy by 0.4% and its work function by 0.03 eV (0.7%). ", "lab_check": "The conductance hasn't been checked against measurements. The work functions missed our check, on 24 clean faces of ten elements, in films of 1.5 nm or more, against Derry, Kern and Worth's recommended values (as arXiv:1902.07811 quotes them). On average r²SCAN's were 0.28 eV (5.9%) off, PBEsol's 0.20 eV (4.2%) and RPBE's 0.41 eV (8.7%), mostly too low, where our mark was 5%. Their changes between faces were 38 to 43% off, against a mark of 35%, though about 89% had the right sign.", "results": {"r²SCAN": {"ballistic_conductance_along": {"[11-20]": {"in_quanta_of_2e2_over_h_per_nm_of_width": 25.6, "per_area_of_the_cross_section_per_fOhm_m2": 1.16, "the_bulk's_per_fOhm_m2": 1.46, "over_the_bulk's": 0.797, "over_the_bare_film's": 0.768, "quanta_with_the_chemical_potential_shifted_by_eV": {"-0.2": 26.0, "-0.1": 26.1, "+0.1": 27.0, "+0.2": 29.2}, "conductivity_over_the_bulk's_if_all_states_had_one_lifetime": 0.55}, "[1-100]": {"in_quanta_of_2e2_over_h_per_nm_of_width": 28.4, "per_area_of_the_cross_section_per_fOhm_m2": 1.29, "the_bulk's_per_fOhm_m2": 1.41, "over_the_bulk's": 0.917, "over_the_bare_film's": 0.862, "quanta_with_the_chemical_potential_shifted_by_eV": {"-0.2": 28.1, "-0.1": 28.5, "+0.1": 29.1, "+0.2": 30.5}, "conductivity_over_the_bulk's_if_all_states_had_one_lifetime": 0.644}}, "density_of_states_at_the_chemical_potential_per_eV_and_atom_of_the_conductor": 0.903, "the_bulk's_density_of_states": 0.771, "mean_of_the_two_faces'_work_functions_eV": 5.45, "adsorption_energy_eV_per_atom": -0.67}, "PBEsol": {"lengths_scaled_by": 0.9942, "ballistic_conductance_along": {"[11-20]": {"in_quanta_of_2e2_over_h_per_nm_of_width": 26.0, "per_area_of_the_cross_section_per_fOhm_m2": 1.19, "the_bulk's_per_fOhm_m2": 1.47, "over_the_bulk's": 0.807, "over_the_bare_film's": 0.769, "quanta_with_the_chemical_potential_shifted_by_eV": {"-0.2": 26.2, "-0.1": 26.2, "+0.1": 27.2, "+0.2": 29.4}, "conductivity_over_the_bulk's_if_all_states_had_one_lifetime": 0.556}, "[1-100]": {"in_quanta_of_2e2_over_h_per_nm_of_width": 28.8, "per_area_of_the_cross_section_per_fOhm_m2": 1.32, "the_bulk's_per_fOhm_m2": 1.42, "over_the_bulk's": 0.928, "over_the_bare_film's": 0.862, "quanta_with_the_chemical_potential_shifted_by_eV": {"-0.2": 28.3, "-0.1": 28.6, "+0.1": 29.4, "+0.2": 30.8}, "conductivity_over_the_bulk's_if_all_states_had_one_lifetime": 0.65}}, "density_of_states_at_the_chemical_potential_per_eV_and_atom_of_the_conductor": 0.917, "the_bulk's_density_of_states": 0.777, "mean_of_the_two_faces'_work_functions_eV": 5.51, "adsorption_energy_eV_per_atom": -0.86}, "RPBE": {"lengths_scaled_by": 1.0099, "ballistic_conductance_along": {"[11-20]": {"in_quanta_of_2e2_over_h_per_nm_of_width": 25.7, "per_area_of_the_cross_section_per_fOhm_m2": 1.15, "the_bulk's_per_fOhm_m2": 1.43, "over_the_bulk's": 0.804, "over_the_bare_film's": 0.774, "quanta_with_the_chemical_potential_shifted_by_eV": {"-0.2": 25.7, "-0.1": 26.0, "+0.1": 27.2, "+0.2": 29.4}, "conductivity_over_the_bulk's_if_all_states_had_one_lifetime": 0.55}, "[1-100]": {"in_quanta_of_2e2_over_h_per_nm_of_width": 28.4, "per_area_of_the_cross_section_per_fOhm_m2": 1.28, "the_bulk's_per_fOhm_m2": 1.38, "over_the_bulk's": 0.923, "over_the_bare_film's": 0.867, "quanta_with_the_chemical_potential_shifted_by_eV": {"-0.2": 27.8, "-0.1": 28.3, "+0.1": 29.2, "+0.2": 30.6}, "conductivity_over_the_bulk's_if_all_states_had_one_lifetime": 0.644}}, "density_of_states_at_the_chemical_potential_per_eV_and_atom_of_the_conductor": 0.999, "the_bulk's_density_of_states": 0.845, "mean_of_the_two_faces'_work_functions_eV": 5.25, "adsorption_energy_eV_per_atom": -0.29}}, "agreement_on_the_conductance_per_area": {"[11-20]": {"range_across_methods_as_percent_of_their_mean": 3, "it_is": "below the bulk's in every method"}, "[1-100]": {"range_across_methods_as_percent_of_their_mean": 3, "it_is": "below the bulk's in every method"}}, "inside_the_film": {"about": "In r²SCAN. The shares of the conductance along [11-20] weigh each state by its projections on the atoms' spheres, which favour d orbitals.", "layers": 8, "spacings_of_the_top_layers_in_the_bulk_and_here_A": [[2.132, 2.131], [2.132, 2.162], [2.132, 2.122]], "the_cover": {"atoms_per_nm2": 7.9, "height_over_the_conductor's_highest_atom_A": 1.05, "bonds_within_1.25_times_its_shortest_A": {"Ru": [1.89, 1.94, 1.94]}, "percent_of_the_conductance": 1.1}, "percent_of_the_conductance_by_layer_from_the_top": [["Ru2", 12.0], ["Ru2", 12.3], ["Ru2", 10.8], ["Ru2", 11.7], ["Ru2", 12.2], ["Ru2", 11.9], ["Ru2", 11.4], ["Ru2", 16.5]]}, "structure_in_r²SCAN": {"repeat_A": [[4.063, 2.3457, 0.0], [-1.3543, 2.3458, 0.0]], "currents'_directions": {"[11-20]": [1.0, 0.0, 0.0], "[1-100]": [0.0, -1.0, 0.0]}, "atoms_A": [["Ru", 2.683, 1.581, 7.558], ["Ru", 1.335, 0.803, 9.604], ["Ru", 2.688, 1.584, 11.74], ["Ru", 1.335, 0.803, 13.894], ["Ru", 2.691, 1.586, 16.022], ["Ru", 1.336, 0.803, 18.119], ["Ru", 2.709, 1.596, 20.308], ["Ru", 1.289, 0.776, 22.412], ["Ru", 4.047, 3.932, 7.562], ["Ru", 2.689, 3.148, 9.611], ["Ru", 4.043, 3.93, 11.751], ["Ru", 2.691, 3.149, 13.902], ["Ru", 4.041, 3.929, 16.033], ["Ru", 2.7, 3.154, 18.18], ["Ru", 4.042, 3.93, 20.316], ["Ru", 2.714, 3.163, 22.475], ["N", 2.609, 1.538, 23.528]]}, "run_times": ["r²SCAN relaxation of a bulk crystal, in VASP, 2 runs (2 atoms): 24 to 67 s each on 16 vCPUs (AMD EPYC).", "r²SCAN bands of a bulk crystal, in VASP (2 atoms): 178 s on 16 vCPUs (AMD EPYC).", "PBEsol relaxation of a bulk crystal, in VASP, 2 runs (2 atoms): 9 to 29 s each on 16 vCPUs (AMD EPYC).", "PBEsol bands of a bulk crystal, in VASP (2 atoms): 74 s on 16 vCPUs (AMD EPYC).", "RPBE relaxation of a bulk crystal, in VASP, 2 runs (2 atoms): 18 to 44 s each on 16 vCPUs (AMD EPYC, Intel Xeon).", "RPBE bands of a bulk crystal, in VASP (2 atoms): 67 s on 16 vCPUs (AMD EPYC).", "PBEsol relaxation of a film, in VASP, 9 runs (8 to 17 atoms): 135 to 3,993 s each on 16 vCPUs (AMD EPYC, Intel Xeon).", "r²SCAN relaxation of a film, in VASP, 2 runs (8 to 17 atoms): 361 to 1,735 s each on 16 vCPUs (AMD EPYC, Intel Xeon).", "r²SCAN single point of a film, in VASP, 5 runs (8 to 17 atoms): 322 to 2,105 s each on 16 vCPUs (AMD EPYC).", "r²SCAN bands of a film, in VASP, 2 runs (8 to 17 atoms): 538 to 2,736 s each on 16 vCPUs (AMD EPYC, Intel Xeon).", "r²SCAN single point of a bulk crystal, in VASP (2 atoms): 41 s on 16 vCPUs (AMD EPYC).", "PBEsol bands of a film, in VASP, 2 runs (8 to 17 atoms): 246 to 1,501 s each on 16 vCPUs (AMD EPYC).", "PBEsol single point of a bulk crystal, in VASP (2 atoms): 17 s on 16 vCPUs (AMD EPYC).", "RPBE bands of a film, in VASP, 2 runs (8 to 17 atoms): 246 to 1,801 s each on 16 vCPUs (AMD EPYC).", "RPBE single point of a bulk crystal, in VASP (2 atoms): 25 s on 16 vCPUs (Intel Xeon).", "PBEsol relaxation of a film, in VASP, which ended unfinished, 3 runs (17 atoms): 5,445 to 6,291 s each on 16 vCPUs (AMD EPYC, Intel Xeon).", "r²SCAN relaxation of a molecule, in VASP, 2 runs (2 atoms): 21 to 35 s each on 16 vCPUs (AMD EPYC).", "r²SCAN single point of a molecule, in VASP (2 atoms): 20 s on 16 vCPUs (AMD EPYC).", "PBEsol single point of a film, in VASP (8 atoms): 175 s on 16 vCPUs (Intel Xeon).", "PBEsol relaxation of a molecule, in VASP, 2 runs (2 atoms): 8 to 25 s each on 16 vCPUs (AMD EPYC, Intel Xeon).", "PBEsol single point of a molecule, in VASP (2 atoms): 11 s on 16 vCPUs (AMD EPYC).", "RPBE single point of a film, in VASP (8 atoms): 202 s on 16 vCPUs (AMD EPYC).", "RPBE relaxation of a molecule, in VASP, 2 runs (2 atoms): 7 to 18 s each on 16 vCPUs (AMD EPYC, Intel Xeon).", "RPBE single point of a molecule, in VASP (2 atoms): 19 s on 16 vCPUs (AMD EPYC)."]}